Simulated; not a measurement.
{"material": "A free film of α (corundum, R-3c) Ga2O3 with (01-12) faces, 8 layers of cations thick, at its crystal's own lattice, with 1 × (HF taken up) on each face of the cell", "series": ["A free film of α (corundum, R-3c) Ga2O3 with (01-12) faces, 8 layers of cations thick, at its crystal's own lattice, with both faces ended alike. What changes is the ending.", "A free film of a compound in the phase α (corundum, R-3c) with (01-12) faces, 8 layers of cations thick, at its crystal's own lattice, with 1 × (HF taken up) on each face of the cell. What changes is the compound."], "method": "Plane-wave PAW DFT in VASP 6.6.1, with static nuclei and a 600 eV cutoff, on a neutral periodic film of Ga16O24F2H2 with 14 Å of vacuum and a dipole correction. It was cut from the crystal's r²SCAN+rVV10 structure (indexed on a cell of 4.991, 4.991 and 13.437 Å at 90.0°, 90.0° and 120.0°), with a face of 4.991 × 5.326 Å at 90.0°. Energies are on a 2×3 k-mesh that is shifted off Γ. Levels are on a 4×4 one with Γ, which can miss a band's edge, and so are HSE06's energies, as differences from r²SCAN+rVV10's. One-shot HSE06 is HSE06's energy and levels on r²SCAN+rVV10's orbitals, without self-consistency. There is no vibrational energy, substrate or electrode. The learned potential PET-MAD, with an electrostatic term of ours, relaxed 580 arrangements of a face on 2 cuts of the crystal, with the inside held, and then 46 whole films. It also relaxed 4 starts made from the forms that like films take at another thickness or strain, in a smaller cell or in a like compound. With steps from PET-MAD, r²SCAN+rVV10 relaxed 4 structures, and this is the lowest that keeps the phase. The others ended +0.01, +0.37 and +0.57 eV from it. No larger cell was searched, and no other phase unless this film or a like one fell into it. Every atom was free, with no symmetry. The other functionals' values are single points on that structure and on its crystal's. By our own marks, a film keeps its phase if at most a twentieth of its middle layers' bonds break, as few are new, and as vectors they lie within 0.35 Å of the crystal's on average. A bond that moves by over 1.2 Å counts as broken.", "known_errors": ["We have no measured energy for this sort of ending.", "The crystals' ionisation energies in HSE06, one-shot or self-consistent, against 9 from photoemission on oxides and GaN: 7% off on average (our mark is 10%), and 3 are too large in size; the changes between them are 71% off (mark 50%), and 24 of 27 go the right way. This missed our marks.", "A search with twice the effort, from another seed, found a lower form, by over 0.02 J/m², in 3 of 34 films with an ending or moved ions that keep their phase. The largest gain was 0.09 J/m², or 8% of their mean surface energy.", "The records give the forms so found, but a film with no such start may have missed as much.", "With hydrogen on the faces, the levels depend on which of several nearly tied arrangements is lowest. In 33 of our first 94 watered films with several forms, those within 0.1 eV of each other differed by over 0.5 eV in the vacuum's step, and by up to 1.9 eV, or 30% of an ionisation energy.", "In PBEsol, Quantum ESPRESSO's energies for each area differ from VASP's by 1.1% on average, in 82 of our bare films.", "On average over the 11 of our bare Ga2O3 films that had both, one-shot HSE06 differs from self-consistent HSE06 by 0.3% in the energy for each area, +0.09 eV (+1.2%) in the ionisation energy and +0.02 eV (+0.5%) in the gap."], "thickness_at_the_crystal's_density_nm": 1.45, "r²SCAN+rVV10_phase": "Of the 72 bonds that its middle has as cut, it has broken 0, and it has made 0 new. As vectors they lie 0.03 Å from the crystal's. The coordination there is 5.7. So it keeps its phase.", "energies": {"about": "The film's energy over that of its crystal and the gases, for the area of its two faces, so it's their mean. The cell takes up 2 HF, as free molecules at 0 K.", "surface_energy_J_per_m2": {"r²SCAN+rVV10": 0.514, "r²SCAN": 0.31, "PBEsol": 0.293, "LDA": 0.372, "one-shot HSE06": 0.218, "spread_as_percent_of_the_main_value": 58}, "the_compound's_usual_phase": "β (C2/m)", "the_film's_energy_over_that_phase's_crystal_and_the_gases_meV_per_cation": {"r²SCAN+rVV10": 105.2, "r²SCAN": 92.7, "PBEsol": 85.5, "LDA": 71.1, "one-shot HSE06": 117.6}, "its_own_crystal's_part_of_that_meV_per_cation": {"r²SCAN+rVV10": -1.3, "r²SCAN": 28.6, "PBEsol": 24.7, "LDA": -6.1, "one-shot HSE06": 72.4}, "coverage": "3.76 × (HF taken up) per nm²", "energy_of_the_change_from_the_bare_film_eV": {"for": "each (HF taken up)", "r²SCAN+rVV10": -2.104, "r²SCAN": -2.034, "PBEsol": -1.824, "LDA": -2.034, "one-shot HSE06": -1.95, "methods_agree_on_the_sign": "yes"}}, "r²SCAN+rVV10_stress": {"about": "The film's stress beyond its crystal's, as the mean of its two faces. It's positive where a face would shrink, and x is along the cell's first axis.", "surface_stress_N_per_m": {"xx": 1.49, "yy": 1.65, "xy": -0.15}}, "levels_eV": {"the_top's_vacuum_over_the_bottom's": {"r²SCAN+rVV10": -1.05, "r²SCAN": -1.06, "PBEsol": -0.92, "LDA": -0.9}, "about_the_edges": "Against the vacuum beside each face. The film's own edges are its last filled and first empty levels, wherever in the film they lie. The crystal's edges are those of the bulk, placed by the mean potential at the middle layers' cations, so they leave out surface states and confinement.", "the_film's_own_edges": {"r²SCAN+rVV10": {"top": {"ionisation_energy": 7.02, "electron_affinity": 3.99}, "bottom": {"ionisation_energy": 8.07, "electron_affinity": 5.04}, "gap": 3.03}, "one-shot HSE06": {"top": {"ionisation_energy": 7.94, "electron_affinity": 3.69}, "bottom": {"ionisation_energy": 8.99, "electron_affinity": 4.74}, "gap": 4.25}}, "the_crystal's_edges": {"r²SCAN+rVV10": {"top": {"ionisation_energy": 7.4, "electron_affinity": 3.9}, "bottom": {"ionisation_energy": 8.45, "electron_affinity": 4.95}, "gap": 3.5}, "one-shot HSE06": {"top": {"ionisation_energy": 8.18, "electron_affinity": 3.6}, "bottom": {"ionisation_energy": 9.23, "electron_affinity": 4.65}, "gap": 4.58}}, "change_in_the_crystal's_ionisation_energy_from_the_bare_film_as_the_faces'_mean": {"r²SCAN+rVV10": 0.63, "one-shot HSE06": 0.63, "methods_agree_on_the_sign": "yes"}}, "r²SCAN+rVV10_structure": {"about": "Coordinations are Hoppe's effective ones, with their weighted bond lengths. An anion's charge is Bader's, with its hydrogens'. A face's anions are those down to 1.2 Å under its outer layer of cations.", "space_group_within_0.05_A": "P1", "its_cut_leaves_two_like_faces": true, "the_crystal": {"coordination": 5.7, "bond_A": 1.984, "bader_charge_e": 1.98, "anions": ["6 O on 4 cations at 2.00 Å, -1.32 e"]}, "layers_of_cations_from_the_top": {"coordination": [4.6, 5.7, 5.7, 5.7, 5.7, 5.7, 5.7, 3.9], "bond_A": [1.934, 1.99, 1.985, 1.983, 1.985, 1.984, 1.977, 1.85], "bader_charge_e": [1.98, 1.97, 1.98, 1.98, 1.98, 1.98, 1.97, 1.95]}, "spacings_between_them_A": [2.018, 1.564, 2.096, 1.532, 2.099, 1.528, 2.045], "their_changes_from_the_crystal's_percent": [-4.0, 2.1, -0.3, 0.0, -0.2, -0.3, -2.7], "each_face's_anions_and_any_foreign_ones_inside": {"top": ["1 F on 2 cations at 2.04 Å, -0.76 e", "2 O on 3 cations at 1.94 Å, -1.28 e", "1 OH on 2 cations at 2.01 Å, -0.63 e"], "bottom": ["1 F on 1 cation at 1.77 Å, -0.73 e", "2 O on 3 cations at 1.88 Å, -1.28 e", "1 OH on 1 cation at 1.79 Å, -0.59 e"]}, "cell_A": [[4.991, 0.0, 0.0], [0.0, 5.326, 0.0], [0.0, 0.0, 29.3]], "fractional_positions": {"O": "0.3200 0.9784 0.7608; 0.6599 0.3662 0.7261; 0.8350 0.8692 0.7235; 0.3411 0.6709 0.6750; 0.1573 0.1747 0.6745; 0.8017 0.5417 0.6375; 0.6953 0.0430 0.6371; 0.1491 0.9087 0.5999; 0.3491 0.4101 0.5997; 0.6506 0.7371 0.5510; 0.8489 0.2374 0.5510; 0.3028 0.1040 0.5134; 0.1962 0.6042 0.5133; 0.8473 0.9708 0.4760; 0.6516 0.4708 0.4759; 0.3465 0.7979 0.4269; 0.1530 0.2962 0.4269; 0.8053 0.6621 0.3899; 0.6959 0.1617 0.3898; 0.3508 0.5326 0.3517; 0.1502 0.0322 0.3506; 0.8582 0.3532 0.3035; 0.6377 0.8532 0.3033; 0.3458 0.3422 0.2528", "H": "0.4528 0.1134 0.7607; 0.2179 0.4560 0.2392", "F": "0.1797 0.4645 0.7602; 0.1192 0.8297 0.2524", "Ga": "0.9999 0.1897 0.7334; 0.5032 0.7015 0.7332; 0.5070 0.3189 0.6647; 0.9931 0.8178 0.6642; 0.0028 0.2659 0.6111; 0.4963 0.7656 0.6110; 0.5004 0.3799 0.5395; 0.9986 0.8799 0.5395; 0.0003 0.3274 0.4872; 0.4985 0.8274 0.4872; 0.9971 0.9410 0.4156; 0.5024 0.4410 0.4155; 0.0057 0.3897 0.3635; 0.4950 0.8892 0.3634; 0.9617 0.0213 0.2936; 0.5357 0.5178 0.2936"}}, "notes_on_the_results": {"doubts": ["It lies on another cut of the crystal than the one that breaks the fewest bonds, on which it ended higher or left its phase. Like films may lie on either cut, and a difference between them can be mainly due to that.", "The bare film that its change counts from lies on another cut of the crystal, so that change includes rearranging the film from one cut to the other."]}, "run_times": ["a crystal's r²SCAN+rVV10 relaxation in VASP, with steps from PET-MAD, 2 runs (10 atoms): 616 to 629 s each on 16 vCPUs (AMD EPYC).", "a search of the faces with the learned potential PET-MAD, 7 runs (40 to 44 atoms): 86 to 420 s each on 16 vCPUs (AMD EPYC, Intel Xeon).", "a film's r²SCAN+rVV10 relaxation in VASP, with steps from PET-MAD, 5 runs (40 to 44 atoms): 604 to 1,420 s each on 16 vCPUs (AMD EPYC, Intel Xeon).", "relaxations with the learned potential PET-MAD, 6 runs (40 to 44 atoms): 15 to 33 s each on 8 vCPUs (AMD EPYC, Intel Xeon).", "a film's single points in VASP, in r²SCAN+rVV10, r²SCAN, PBEsol and the LDA, with Bader's charges by critic2, 2 runs (40 to 44 atoms): 640 to 795 s each on 16 vCPUs (Intel Xeon).", "a film's one-shot HSE06 single point in VASP, after one in r²SCAN+rVV10, 2 runs (40 to 44 atoms): 1,359 to 1,618 s each on 16 vCPUs (Intel Xeon).", "a crystal's single points in VASP, in r²SCAN+rVV10, r²SCAN, PBEsol and the LDA, with Bader's charges by critic2 (10 atoms): 284 s on 8 vCPUs (AMD EPYC).", "a crystal's one-shot HSE06 single point in VASP, after one in r²SCAN+rVV10, 3 runs (10 atoms): 357 to 472 s each on 16 vCPUs (AMD EPYC, Intel Xeon).", "a crystal's single points in VASP, in r²SCAN+rVV10, r²SCAN, PBEsol and the LDA, with Bader's charges by critic2, 2 runs (10 atoms): 281 to 400 s each on 16 vCPUs (AMD EPYC, Intel Xeon).", "a molecule's r²SCAN+rVV10 relaxation in VASP, and its single points in the other functionals (2 atoms): 496 s on 16 vCPUs (AMD EPYC)."]}